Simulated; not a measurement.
{"formula": "Pb5S2Br6", "space_group": "C2/m", "property": "refractive index and optical absorption", "method": {"name": "r²SCAN+rVV10 by independent particles, moved to HSE06's gap, without excitons, local fields, phonons or spin–orbit coupling", "program": "dft", "known_error": "In our tests on 54 crystals with direct gaps over 1.2 eV, it missed the refractive index measured below the gap by 3% on average, while Abbe numbers were about a quarter too high, and absorption near the edge was often only half the measured."}, "notes": ["If p, d or f levels of Pb form a band edge, spin–orbit coupling mixes them, which can brighten a weak or forbidden transition, though not one that parity forbids, and can shrink the spread between polarisations.", "The onsets share the error of HSE06's gap. In our tests on ten halides of Tl or Pb, HSE06 without spin–orbit coupling missed the measured gap by 0.3 eV on average, either way.", "In our tests on five halides of Tl or Pb, HSE06's gap with the coupling was 0.4 to 1.0 eV narrower than the measured one.", "Coordinates of k are in the reciprocal axes of the conventional cell.", "The remaining notes are on the crystal's structure and ground state.", "Without spin–orbit coupling, the gap in r²SCAN+rVV10 of a halide of Tl or Pb is typically about 10% too narrow.", "With spin–orbit coupling a gap in r²SCAN+rVV10 is usually too narrow, so it needn't be nearer the real one than the gap without."], "caution": "Some of these results are doubtful; see the notes after them.", "values": {"refractive_index_at_long_wavelengths": 2.45, "electronic_permittivity": 6.01, "refractive_index_at_589_nm": 2.63, "refractive_index_at_589_nm_by_polarisation": {"at 22° from c": 2.57, "at 12° from a": 2.65, "along b": 2.66}, "birefringence_at_long_wavelengths": 0.074, "birefringence_at_589_nm": 0.089, "abbe_number": null, "onset_of_direct_absorption_at_1_per_μm_eV": 2.83, "onset_above_band_gap_eV": 0.4, "onset_of_direct_absorption_at_10_per_μm_eV": 3.65, "direct_absorption_at_589_nm_per_μm": 0, "efficiency_of_an_ideal_solar_cell_0.5_μm_thick_by_direct_absorption_percent": 6.4}, "structure": {"cell": {"a": 13.662, "b": 4.271, "c": 14.028, "beta": 99.52}, "sites": [["Pb", "2a", 0, 0, 0], ["Pb", "4i", 0.1193, 0, 0.4555], ["Pb", "4i", 0.2099, 0, 0.7722], ["S", "4i", 0.2792, 0, 0.6017], ["Br", "4i", 0.1268, 0, 0.1966], ["Br", "4i", 0.3659, 0, 0.06], ["Br", "4i", 0.4242, 0, 0.3467]], "relaxed_in": "r²SCAN+rVV10", "starting_structure": "a calculated one, made by putting other elements into a structure from the Materials Project or the Crystallography Open Database and relaxing it with the learned potential PET-OMat"}, "ground_state": {"method": "r²SCAN+rVV10", "program": "dft", "energy_above_hull_meV_per_atom": 14, "magnetic_order": "none"}, "notes_on_the_results": {"notes": ["Every transition is moved up by 0.42 eV, which makes the least direct gap 2.56 eV, as in HSE06. The band gap in HSE06 is 2.43 eV, and without phonons nothing is absorbed between the two.", "The transition across r²SCAN+rVV10's least direct gap, at the zone-boundary point k = (1, 0, 0), is forbidden or nearly so: its Kane energy 2|p|²/m is under 0.01 eV. The first transition at that point whose mean Kane energy is 1 eV or more lies 1.02 eV higher.", "Some polarisation reaches 1 per μm at 2.72 eV, and at 3.35 eV all of them do, a spread of 0.63 eV. The first polarisation lies perpendicular to the bc plane and the last along b, 90° apart.", "Up to 10 eV, the mean ε₂, smoothed by 0.1 eV, has a peak of 11 at 5.5 eV.", "The mean index rises by 0.1654 from 656 to 486 nm, for an Abbe number of 9.9, which doesn't count, since the crystal absorbs at or near those wavelengths.", "Sunlight (AM1.5G) offers 7.2 mA/cm² above the band gap of 2.43 eV, of which a film 500 nm thick on a mirror, with no reflection at its front, absorbs 3.3 by direct transitions. With only the radiative loss of a perfect absorber with that gap, a film's efficiency would be 6.4%.", "Spin–orbit coupling, which is left out, narrows the least direct gap by 0.34 eV, and may move the onsets by as much. A solar cell's efficiency could be far from this one.", "The remaining notes are on the crystal's structure and ground state.", "The crystal's relaxation moved far from the starting structure."]}, "run_times": {"this_property": ["HSE06 single point with band energies (13 atoms, 24 k-points, bands at 4 k-points): 19 s on 16 vCPUs (AMD EPYC).", "r²SCAN+rVV10 single point with independent-particle optics (13 atoms, 48 k-points, 24-point k-mesh for the optics, 133 bands, k·p interpolation between the k-points): 2.3 min on 4 vCPUs (Intel Xeon).", "r²SCAN+rVV10 single point with independent-particle optics (13 atoms, 48 k-points, 1 k-point for the optics, 26 empty bands): 65 s on 4 vCPUs (Intel Xeon).", "Together these used 19 vCPU-minutes."]}}